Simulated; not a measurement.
{"formula": "In(NH3)(NH2)F2", "space_group": "P2_1/c", "property": "Seebeck coefficient against doping and temperature", "of": {"carriers": "electrons"}, "method": {"name": "Boltzmann equation at a constant relaxation time, on HSE06's bands with spin–orbit coupling, as our own script fitted them to its levels and r²SCAN's", "program": "The DFT code and BoltzTraP2 26.3.1", "known_error": "In our only tests with gaps over 1 eV in r²SCAN, on three oxides and TiCoSb, whose gaps reach 2.2 eV, it fell short of all 14 measured coefficients, typically by a third. Our checks add no k-points between the lines that a note describes, so a value can occasionally be off by several times what they show, above all where many bands cross near an edge, as in a supercell."}, "notes": ["Each mass is that of one parabolic band with as many electrons and the same conductivity or Seebeck coefficient.", "The values without an axis are for grains of all orientations side by side. In so low a symmetry the axes are the conductivity's principal ones, which are found anew at each doping and temperature.", "While one sign of carrier conducts, the coefficient depends on how the relaxation time changes with energy, and not on its length. The second set of values has scattering in proportion to the density of states, which in doped crystals missed measurements by more, nearly always falling short, and sometimes had the wrong sign.", "The highest power factor is sought among the dopings of 10¹⁷ to 10²¹ per cm³ that give the coefficient the carriers' own sign, and leave the Fermi level within 0.5 eV of the gap.", "Doping only moves the Fermi level in the static crystal's bands, which is crude at 10²¹ per cm³. Phonon drag and polarons are left out, and whether the crystal can be so doped or so heated isn't calculated.", "The remaining notes are on the crystal's structure and ground state.", "The gap in r²SCAN+rVV10 is typically 20 to 30% too narrow, by our tests."], "values": {"net_doping_per_cm3": [1e+18, 1e+19, 1e+20, 1e+21], "seebeck_coefficient_microvolt_per_K": {"300 K": [-391, -201, -62, null], "600 K": [-480, -285, -115, null], "900 K": [-534, -337, -155, null]}, "seebeck_coefficient_with_scattering_by_density_of_states_microvolt_per_K": {"300 K": [-346, -162, -40, null], "600 K": [-434, -241, -80, null], "900 K": [-486, -290, -114, null]}, "seebeck_coefficient_by_axis_microvolt_per_K": {"best conducting": {"300 K": [null, -201, -62, null], "600 K": [-481, -286, -115, null], "900 K": [-534, -338, -156, null]}, "second": {"300 K": [-391, -201, -62, null], "600 K": [-480, -285, -114, null], "900 K": [-534, -337, -155, null]}, "third": {"300 K": [-390, -201, -62, null], "600 K": [-480, -285, -114, null], "900 K": [-534, -337, -155, null]}}, "conductivity_over_relaxation_time_1e18_per_ohm_m_s": {"300 K": [0.062, 0.62, 5.9, null], "600 K": [0.061, 0.6, 5.9, null], "900 K": [0.059, 0.59, 5.8, null]}, "conductivity_over_relaxation_time_by_axis_1e18_per_ohm_m_s": {"best conducting": {"300 K": [null, 0.63, 6.1, null], "600 K": [0.062, 0.62, 6.0, null], "900 K": [0.061, 0.61, 5.9, null]}, "second": {"300 K": [0.063, 0.63, 6.0, null], "600 K": [0.062, 0.61, 5.9, null], "900 K": [0.06, 0.6, 5.8, null]}, "third": {"300 K": [0.059, 0.59, 5.7, null], "600 K": [0.058, 0.58, 5.6, null], "900 K": [0.056, 0.56, 5.5, null]}}, "fermi_level_above_the_conduction_band_bottom_eV": {"300 K": [-0.05, 0.02, 0.17, null], "600 K": [-0.16, -0.03, 0.15, null], "900 K": [-0.29, -0.1, 0.13, null]}, "conductivity_mass_in_electron_masses": {"300 K": [0.46, 0.46, 0.47, null], "600 K": [0.47, 0.47, 0.48, null], "900 K": [0.48, 0.48, 0.49, null]}, "seebeck_mass_in_electron_masses": {"300 K": [0.45, 0.45, 0.45, null], "600 K": [0.45, 0.45, 0.46, null], "900 K": [0.46, 0.46, 0.46, null]}, "highest_power_factor_over_relaxation_time_1e10_W_per_m_K2_s": {"300 K": 2.8, "600 K": 7.8, "900 K": 14}, "doping_at_that_power_factor_per_cm3": {"300 K": 3e+19, "600 K": 8e+19, "900 K": 1e+20}, "seebeck_coefficient_at_that_power_factor_microvolt_per_K": {"300 K": -130, "600 K": -131, "900 K": -135}, "gap_of_these_bands_eV": 5.32}, "structure": {"cell": {"a": 7.685, "b": 5.384, "c": 10.854, "beta": 128.69}, "sites": [["In", "4e", 0.2159, 0.0711, 0.3556], ["N", "4e", 0.0192, 0.1413, 0.858], ["N", "4e", 0.3587, 0.1737, 0.7765], ["H", "4e", 0.0604, 0.7175, 0.6029], ["H", "4e", 0.1219, 0.0071, 0.9385], ["H", "4e", 0.2662, 0.1343, 0.6594], ["H", "4e", 0.3954, 0.006, 0.8325], ["H", "4e", 0.4917, 0.754, 0.1843], ["F", "4e", 0.1848, 0.6546, 0.0005], ["F", "4e", 0.4753, 0.6916, 0.9145]], "relaxed_in": "r²SCAN+rVV10", "starting_structure": "a calculated one from the Materials Project"}, "ground_state": {"method": "r²SCAN+rVV10", "program": "dft", "energy_above_hull_meV_per_atom": 0, "magnetic_order": "none"}, "notes_on_the_results": {"notes": ["The bands are r²SCAN's, corrected by a fit to HSE06's own levels at 36 k-points. Near the edges the fit misses a point that is left out of it by about 1 meV, on average.", "The bands have a gap of 5.32 eV, against a gap of 4.26 eV in r²SCAN with spin–orbit coupling.", "Within 0.3 eV of their bottom, the conduction bands have minima at Γ (one valley).", "The sums count the calculated bands' states within 1.2 eV of the band edges, with BoltzTraP2's limit on the Fermi function's argument (fd._FD_XMAX) set to 60. For the second set, our script finds the mean squared velocity at each energy in bins of 0.005 meV, on up to eight randomly shifted k-meshes.", "BoltzTraP2 interpolated the bands from 528 k-points that symmetry leaves distinct, and misses further points near the edges by about 1 meV. The crystal's lattice planes lie up to 8.5 Å apart, so each k-point near a band edge was put on a line of 12 across the zone, at right angles to those planes. As a check, the sums were repeated with lines of half as many, and with a Fourier series that is smoother from one line to the next, each time with other random shifts. That changes the given tables of Seebeck coefficients and conductivities by 5% or less, with a coefficient's size taken as at least 86 μV/K and at most 500. Any that it changes by over 5%, or doesn't give, is null, as is an axis's coefficient wherever its conductivity is. So is any mass or power factor that rests on one, or itself changes by over 10%, or whose best doping isn't settled.", "A Seebeck coefficient is also null where the Fermi level would lie over 0.5 eV beyond the gap, which wasn't calculated."]}, "run_times": {"this_property": ["r²SCAN single point (40 atoms, 32 k-points): 19 s on 4 vCPUs (AMD EPYC).", "r²SCAN single point (40 atoms, 120 k-points): 7 s on 16 vCPUs (AMD EPYC).", "r²SCAN single point with band energies, 2 runs (40 atoms, 32 k-points): 7 s (bands at 5 k-points) and 16 s (bands at 84 k-points) on 16 vCPUs (AMD EPYC).", "r²SCAN+SOC single point with band energies, 6 runs (40 atoms, 32 k-points): from 22 s (bands at 6 k-points) to 42 s (bands at 61 k-points) on 16 vCPUs, summing to 3.2 min.", "Gaussian-process model of a hybrid's correction to the bands, 3 runs: 1 s each on 4 vCPUs (AMD EPYC), summing to 3 s.", "HSE06+SOC single point with band energies, 3 runs (40 atoms, 12 k-points, light settings): from 60 s to 93 s (both of those: bands at 9 k-points) on 32 vCPUs, summing to 3.7 min.", "r²SCAN+SOC single point with band energies, 4 runs (40 atoms, 32 k-points): from 62 s (bands at 89 k-points) to 1.9 min (bands at 88 k-points) on 16 vCPUs (Intel Xeon), summing to 5.5 min.", "BoltzTraP2, band interpolation and Boltzmann transport, 3 runs (40 atoms, 8 bands): from 16 s (345 irreducible k-points) to 19 s (528 irreducible k-points) on 4 vCPUs (AMD EPYC), summing to 53 s.", "BoltzTraP2, band interpolation and search for valleys (40 atoms, 8 bands, 181 irreducible k-points): 4 s on 4 vCPUs (AMD EPYC).", "Together these used 4.5 vCPU-hours."]}}